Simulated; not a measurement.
{"formula": "Y2PdGeSi", "space_group": "C2/m", "property": "orbital make-up of the electronic states", "method": {"name": "r²SCAN, with Löwdin's projections of the states", "program": "our DFT code", "known_error": "In our tests on 61 crystals, our DFT code and VASP agreed within 0.05 eV on a centre and 1 point on a share nine times in ten, but another choice of orbitals often changes a share by 10 to 60% of itself, and typically moves a centre by 0.1 eV, or by 0.3 for an early metal's d and 0.7 for a metal's p."}, "notes": ["Our DFT code projects the states on free atoms' orbitals, made orthogonal by Löwdin's method, and our own script averages over energy, so counts and shares are approximate.", "A shell's centre is the mean energy of the middle 80% of its filled states, over all its element's atoms, and its marks are the means around their 10% and 90% points. Its count includes its share of the bonds, so a formally empty shell has one too.", "Energies are from the Fermi level, and states are counted down to −12 eV, or −17 for Y 4d, Ge 4s, Ge 4p and Si 3p. A shell may have gaps between its marks, so its centre is a mean and needn't be a level. Weight in a distant band can pull a mark far out, and the centre too.", "Densities of states are of both spins, and are converged to about 5%, except beside narrow peaks and in dips. Those at the Fermi level are averaged over about 0.1 eV, so beside a steep edge they take in its tail.", "The rest of the states lies in shells that aren't named, such as most elements' outer s, or in no orbital, as between the atoms. Most metals' empty p shells aren't projected on, so their neighbours' counts and shares take in part of that weight.", "The d shell of Y is wide enough to take in part of the neighbours' states, so its weight in the filled states and at the Fermi level can be too high.", "The remaining notes are on the crystal's structure and ground state.", "r²SCAN can give a metal moments that are too large, or that the real one lacks, and can choose the wrong order."], "structure": {"cell": {"a": 10.591, "b": 4.248, "c": 10.238, "beta": 118.11}, "sites": [["Y", "4i", 0.0032, 0, 0.3259], ["Y", "4i", 0.1865, 0, 0.1081], ["Pd", "4i", 0.2692, 0, 0.6308], ["Ge", "4i", 0.4799, 0, 0.1178], ["Si", "4i", 0.368, 0, 0.4358]], "relaxed_in": "r²SCAN", "starting_structure": "a calculated one from the Open Quantum Materials Database"}, "values": {"filled_shells": {"Y 4d": {"electrons_per_atom": 2.1, "centre_eV": -2.32, "lower_mark_eV": -7.1, "upper_mark_eV": -0.3}, "Pd 4d": {"electrons_per_atom": 9.2, "centre_eV": -3.66, "lower_mark_eV": -4.9, "upper_mark_eV": -2.0}, "Ge 4s": {"electrons_per_atom": 1.3, "centre_eV": -8.75, "lower_mark_eV": -10.1, "upper_mark_eV": -5.8}, "Ge 4p": {"electrons_per_atom": 3.1, "centre_eV": -2.57, "lower_mark_eV": -4.9, "upper_mark_eV": -1.0}, "Si 3p": {"electrons_per_atom": 3.0, "centre_eV": -3.1, "lower_mark_eV": -5.8, "upper_mark_eV": -0.7}}, "states_at_the_fermi_level_per_eV_per_atom": 0.37, "mean_states_per_eV_per_atom_in_ranges_from_the_fermi_level": {"−1.5 to 0 eV": 0.53, "−0.3 to 0 eV": 0.53, "0 to 0.3 eV": 0.33, "0 to 1.5 eV": 0.42}, "shares_at_the_fermi_level_percent": {"Y 4d": 58, "Si 3p": 15, "Pd 4d": 11, "Ge 4p": 8, "the rest": 7}, "states_at_the_fermi_level_per_eV_per_atom_of_its_element": {"Y 4d": 0.54, "Pd 4d": 0.2, "Ge 4s": 0.008, "Ge 4p": 0.15, "Si 3p": 0.29}}, "ground_state": {"method": "r²SCAN", "program": "our DFT code", "energy_above_hull_meV_per_atom": 0, "magnetic_order": "ferromagnetic"}, "notes_on_the_results": {"notes": ["Within 1.5 eV of the Fermi level the density of states, per eV and atom and averaged over about 0.1 eV, is highest (0.72) at the lower end of that range. Within 1.5 eV of the Fermi level it is lowest (0.33) at +0.15 eV."]}, "run_times": {"this_property": ["Our DFT code, r²SCAN single point with density of states (10 atoms, 9×9×9 k-mesh, 17×17×17 k-mesh for the density of states, spin-polarised): 4.2 min on 16 vCPUs (AMD EPYC)."]}}